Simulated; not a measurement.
{"formula": "Rb2MnCl5", "space_group": "I4mm", "property": "magnetic ground state among collinear orders", "method": {"name": "r²SCAN+U+rVV10 (U = 1.7 eV on Mn)", "program": "dft", "known_error": "On oxides and halides with a U in our tests, it told rightly whether a magnet has a net moment or is an antiferromagnet in 158 of 184, missed measured ordered moments by 0.3 μB on average, and gave an order to 10 of 11 that really have none. Its competing phases and elements may have used any of our builds. Put on one zero, their energies agreed within 0.13 meV per atom in nine of ten, but about one magnetic run in fifty ended in another state."}, "notes": ["The moments are spins alone, and a site's is that within a sphere whose radius is about 0.4 of its atom's shortest bond.", "A label such as Cl1 counts that element's sites, in the structure's order.", "In our tests on five chlorides and bromides, the gap in r²SCAN with a U was up to 1.5 eV too narrow."], "caution": "Some of these results are doubtful; see the notes after them.", "values": {"magnetic_order": "ferromagnetic", "kind_of_order_is_decided_in_this_method": true, "net_moment_μB_per_formula_unit": 4.0, "magnetisation_T": 0.2, "site_moments_μB": {"Mn": 3.72, "Cl1": 0.06, "Cl2": -0.04}, "list_of_orders": [{"order": "parallel spins", "energy_meV_per_magnetic_atom": 0}, {"order": "spins opposed in 1/4 of the Mn–Mn pairs at 6.87 Å and 1/4 at 7.12 Å", "energy_meV_per_magnetic_atom": 4.0}, {"order": "spins opposed in half of the Mn–Mn pairs at 6.87 Å and half at 7.12 Å", "energy_meV_per_magnetic_atom": 7.9}, {"order": "spins opposed in half of the Mn–Mn pairs at 6.87 Å and all at 7.12 Å", "energy_meV_per_magnetic_atom": 8.1}, {"order": "spins opposed in all of the Mn–Mn pairs at 6.87 Å and none at 7.12 Å", "energy_meV_per_magnetic_atom": 15.8}]}, "structure": {"cell": {"a": 7.118, "c": 9.364}, "sites": [["Rb", "4b", 0, 0.5, 0], ["Mn", "2a", 0, 0, 0.2184], ["Cl", "2a", 0, 0, 0.9679], ["Cl", "8c", 0.226, 0.226, 0.2554]], "relaxed_in": "r²SCAN+U+rVV10 (U = 1.7 eV on Mn)", "starting_structure": "a calculated one from the Alexandria database"}, "ground_state": {"method": "r²SCAN+U+rVV10", "program": "dft", "energy_above_hull_meV_per_atom": 34}, "notes_on_the_results": {"notes": ["By their coarse meshes of k-points, the list's energies can be several meV off.", "This is the lowest state found from five collinear starts. The list's distances and energies, per Mn, are from rougher runs with fewer k-points, on the structure relaxed from parallel spins. With the full k-points, and relaxed only where that promised a gain, the best other state of short period (spins opposed in half of the pairs at 6.87 Å and half at 7.12 Å) lies 7.9 meV per Mn higher. An order that turns over less often, as with two layers up and two down, or unevenly, as with one spin in four, lies closer to parallel spins, at +4.0 meV per Mn with the full k-points, but isn't counted as the best other state.", "The electrons with a U may settle in several states, and this is the lowest that a search found in this cell."]}}